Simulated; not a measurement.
{"formula": "Sr2MnTeO6", "space_group": "P2_1/c", "property": "electric field gradients and quadrupole couplings", "method": {"name": "r²SCAN+U (U = 1.7 eV on Mn)", "program": "dft", "known_error": "In our tests on 74 crystals, none a known magnet or with a U, 83 quadrupole couplings lay typically 10% from the measured ones, but small ones can be far off, and in four salts with nearly degenerate d orbitals Fe's Mössbauer splittings were mostly 1.6 to 3 times too large."}, "notes": ["The gradients are for atoms at rest. Vzz is the tensor's principal value of largest size. A coupling is the size of eQVzz/h, for the isotope's tabulated quadrupole moment Q (Stone, IAEA, INDC(NDS)-0833, 2021). A site's number counts its element's sites in the structure's order.", "Spin–orbit coupling is left out, which can move the gradients at and beside Te. In our tests it moved some heavy elements' by next to nothing, and Bi's in Bi₂Se₃ by over half.", "The gradients are those of the magnetic state, whose order, uneven filling of the orbitals or slight distortion can give a site a gradient or an asymmetry that the structure's symmetry forbids. Where it makes a site's atoms differ, the largest is given. An NQR line leaves out the hyperfine field of that order, which would split it.", "The remaining notes are on the crystal's structure and ground state.", "In our tests on oxides of divalent Mn or Ni, the gap in r²SCAN with a U was mostly too narrow, by up to 1.8 eV.", "r²SCAN+U can choose the wrong magnetic order, or give one to a crystal that really has none."], "structure": {"cell": {"a": 5.704, "b": 5.691, "c": 9.842, "beta": 125.31}, "sites": [["Sr", "4e", 0.2541, 0.0224, 0.75], ["Mn", "2a", 0, 0, 0], ["Te", "2d", 0.5, 0, 0.5], ["O", "4e", 0.2035, 0.0099, 0.2633], ["O", "4e", 0.2678, 0.71, 0.0309], ["O", "4e", 0.3247, 0.2347, 0.0319]], "relaxed_in": "r²SCAN+U (U = 1.7 eV on Mn)", "starting_structure": "a calculated one from the Materials Project"}, "values": {"sites": {"Sr": {"Vzz_1e21_V_per_m2": -4.07, "asymmetry": 0.66, "isotope": "87Sr", "quadrupole_coupling_size_MHz": 30.0, "highest_NQR_line_MHz": 4.82}, "Mn": {"Vzz_1e21_V_per_m2": 0.31, "asymmetry": 0.21, "Vzz_axis": "at 82° to its shortest bond (to O)", "isotope": "55Mn", "quadrupole_coupling_size_MHz": 2.45, "highest_NQR_line_MHz": 0.729}, "Te": {"Vzz_1e21_V_per_m2": 0.47, "asymmetry": 0.07}, "O1": {"Vzz_1e21_V_per_m2": 11.2, "asymmetry": 0.04, "isotope": "17O", "quadrupole_coupling_size_MHz": 6.96, "highest_NQR_line_MHz": 2.09}, "O2": {"Vzz_1e21_V_per_m2": 11.1, "asymmetry": 0.06, "isotope": "17O", "quadrupole_coupling_size_MHz": 6.87, "highest_NQR_line_MHz": 2.06}, "O3": {"Vzz_1e21_V_per_m2": 11.1, "asymmetry": 0.06, "isotope": "17O", "quadrupole_coupling_size_MHz": 6.88, "highest_NQR_line_MHz": 2.06}}}, "ground_state": {"method": "r²SCAN+U", "program": "dft", "energy_above_hull_meV_per_atom": 0, "magnetic_order": "antiferromagnetic"}, "notes_on_the_results": {"notes": ["By Löwdin's projections, Mn's d orbitals hold 5.21 electrons, and dxy + dx²−y² − (dxz + dyz)/2 − dz² is 0.00, with z along the axis of Vzz. These counts move charge from anions to cations, so they compare only between sites with like neighbours, and to about 0.03 electron. A positive imbalance makes Vzz more positive, but uneven p orbitals, which aren't counted, often outweigh it."]}, "run_times": {"this_property": ["r²SCAN+U single point with electric field gradients (20 atoms, 150 k-points, spin-polarised): 43 s on 16 vCPUs (AMD EPYC).", "r²SCAN+U single point (20 atoms, 150 k-points, spin-polarised): 52 s on 16 vCPUs (AMD EPYC).", "Together these used 25 vCPU-minutes."]}}